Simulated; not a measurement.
{"formula": "Mg2CrWO6", "space_group": "P1", "property": "relaxed structure and formation energy", "method": {"name": "r²SCAN+U (U = 1 eV on Cr and 3 eV on W)", "program": "dft", "known_error": "On oxides and halides with a U in our tests, it missed measured formation enthalpies by 0.03 eV per atom and volumes by 1% on average. Its competing phases and elements may have used any of our builds. Put on one zero, their energies agreed within 0.13 meV per atom in nine of ten, but about one magnetic run in fifty ended in another state."}, "notes": ["A learned potential took the relaxation's first steps, and DFT finished it. No distortion of lower symmetry was looked for, except any that an order of spins or orbitals brings, so the crystal may be unstable against one.", "The values with spin–orbit coupling rest on a further run, with no atom moved and the spins started along c. All the others leave it out.", "The hull is built from a list of measured and predicted phases of these elements, in the same method. Most of those were relaxed by a learned potential and then loosely by DFT, which in a few left the potential's cell as it was.", "The energies of the metals with a U, and of O₂, F₂ and Cl₂, each have a shift that is fitted to measured formation enthalpies.", "A label such as Mg1 counts that element's sites, in the structure's order.", "The formation energy is relative to hcp Mg, Cr's fitted energy, W's fitted energy and O₂'s fitted energy.", "Its gap is called direct or indirect in the zone of the magnetic cell, which is twice as large as the crystal's primitive cell and folds its bands.", "The formation energy isn't corrected for spin–orbit coupling.", "The gap in r²SCAN+U may be too narrow, but a U on Mo or W can also open a gap in a crystal that is really a metal.", "The magnetic orders were compared without spin–orbit coupling, which is strong on W, and can change which is lowest.", "r²SCAN+U can choose the wrong magnetic order, or give one to a crystal that really has none.", "With a U, an order of the d orbitals can distort a crystal far more than it really does."], "caution": "Some of these results are doubtful; see the notes after them.", "values": {"formation_energy_eV_per_atom": -2.543, "energy_above_hull_meV_per_atom": 82, "band_gap_eV": 1.32, "gap_is_direct": false, "least_direct_gap_eV": 1.41, "density_g_per_cm3": 6.1, "volume_Å3_per_atom": 10.35, "magnetic_order": "antiferromagnetic", "kind_of_order_is_decided_in_this_method": true, "net_moment_μB_per_formula_unit": 0.0, "band_gap_with_spin_orbit_eV": 1.29, "dimensions_of_bonding": 3, "is_polar": true, "nearest_neighbours_Å": {"W–O": 1.89, "Cr–O": 1.97, "Mg–O": 2.0}, "neighbours": {"Mg1 and Mg2": "6 O at 2.00 to 2.27 Å [MgO₆ octahedron, uneven bonds, angles 75 to 108°]", "Cr": "6 O at 1.97 to 2.05 Å [CrO₆ octahedron, angles 82 to 98°]", "W": "6 O at 1.89 to 2.05 Å [WO₆ octahedron, angles 83 to 98°]", "O1, O2, O3, O4, O5 and O6": "1 W at 1.89 to 2.05 Å, 1 Cr at 1.97 to 2.05 Å and 2 Mg at 2.00 to 2.27 Å"}, "shortest_distances_of_other_pairs_Å": {"Mg–W": 2.83, "Mg–Cr": 2.85, "Mg–Mg": 3.7, "Cr–W": 3.71}, "lowest_mixture_of_other_formulas": [{"formula": "MgWO4", "space_group": "P2/c", "share_of_atoms": 0.5, "formation_energy_eV_per_atom": -2.603, "structure_is_from": "the Materials Project"}, {"formula": "MgCr2O4", "space_group": "Fd-3m", "share_of_atoms": 0.35, "formation_energy_eV_per_atom": -2.621, "structure_is_from": "the Materials Project"}, {"formula": "MgO", "space_group": "Fm-3m", "share_of_atoms": 0.133, "formation_energy_eV_per_atom": -3.047, "structure_is_from": "the Materials Project"}, {"formula": "W", "share_of_atoms": 0.017}], "energy_above_that_mixture_meV_per_atom": 82}, "structure": {"cell": {"a": 5.072, "b": 5.123, "c": 5.424, "alpha": 62.14, "beta": 62.71, "gamma": 60.4}, "sites": [["Mg", "1a", 0, 0, 0], ["Mg", "1a", 0.4967, 0.5067, 0.5056], ["Cr", "1a", 0.7886, 0.8001, 0.623], ["W", "1a", 0.2874, 0.3006, 0.1241], ["O", "1a", 0.0689, 0.4156, 0.8451], ["O", "1a", 0.1731, 0.9177, 0.3384], ["O", "1a", 0.4036, 0.6849, 0.8377], ["O", "1a", 0.5516, 0.1864, 0.3415], ["O", "1a", 0.6727, 0.0846, 0.8344], ["O", "1a", 0.9048, 0.5843, 0.333]], "relaxed_in": "r²SCAN+U (U = 1 eV on Cr and 3 eV on W)", "before_relaxation": {"source": "a calculated one from the Materials Project", "space_group": "R3", "cell": {"a": 5.189, "c": 13.981}, "sites": [["Mg", "3a", 0, 0, 0], ["Mg", "3a", 0, 0, 0.4994], ["Cr", "3a", 0, 0, 0.7066], ["W", "3a", 0, 0, 0.2063], ["O", "9b", 0.041, 0.3493, 0.2785], ["O", "9b", 0.043, 0.6871, 0.7788]]}}, "notes_on_the_results": {"notes": ["The crystal's relaxation began in space group R3 with 10 atoms in the primitive cell, and didn't keep that symmetry.", "Through its 6 O, Mg1 shares a face with 1 Cr, edges with 3 W, and corners with 6 Mg (Mg–O–Mg 123 to 127°) and 3 Cr. Through its 6 O, Mg2 shares a face with 1 W, edges with 3 Cr, and corners with 6 Mg (Mg–O–Mg 123 to 127°) and 3 W. Through its 6 O, Cr shares a face with 1 Mg, edges with 3 Mg, and corners with 3 Mg and 6 W. Through its 6 O, W shares a face with 1 Mg, edges with 3 Mg, and corners with 3 Mg and 6 Cr.", "Learned potentials relaxed some other structures of this formula and put them higher, and DFT didn't calculate them, so one may still be lower.", "The lowest calculated mixture of competing phases rests on the fitted energy of W, with which that metal's compounds are usually off by 0.1 eV for each of its atoms, and seldom by over 0.3. Alloys and other metal-rich compounds of W are left out in r²SCAN+U, and one of them might lower the mixture.", "Occupations of the d shells' natural orbitals, out of 1 for each spin, with U = 1 eV on Cr and 3 eV on W: Cr, majority 0.98 × 3, 0.33, 0.29 and minority 0.23, 0.22, 0.10, 0.09, 0.08; W, majority 0.96, 0.39, 0.36, 0.30, 0.28 and minority 0.37, 0.36, 0.27, 0.26, 0.21.", "The electrons with a U may settle in several states, and this is the lowest that a search found in this cell. The orbitals with a U have less symmetry than the starting structure, and the atoms were free to follow."]}, "run_times": {"relaxation_and_ground_state": ["The learned potential PET-OMat, first guess at the structure, which DFT may not use (10 atoms): 8 s on 4 vCPUs (Intel Xeon).", "r²SCAN+U single point, 3 runs (10 atoms, 98 k-points, spin-polarised): 24 to 55 s each on 4 vCPUs (AMD EPYC), summing to 2.2 min.", "r²SCAN+U search for the lowest filling of the orbitals, 3 runs (spin-polarised, light settings): from 21 s (20 atoms, 18 k-points) to 3.1 min (10 atoms, 3×3×3 k-mesh) on 4 vCPUs (AMD EPYC), summing to 4.5 min.", "r²SCAN+U single point, 9 runs: from 12 s to 33 s (both of those: 10 atoms, 98 k-points, spin-polarised) on 4 vCPUs (AMD EPYC), summing to 3.5 min.", "r²SCAN+U single point, 25 runs (spin-polarised): from 14 s (10 atoms, 216 k-points, light settings) to 52 s (40 atoms, 54 k-points, light settings) on 16 vCPUs (AMD EPYC), summing to 9.7 min.", "r²SCAN+U relaxation, 5 runs (spin-polarised): from 28 s (10 atoms, 210 k-points, 6 steps) to 79 s (10 atoms, 210 k-points, 16 steps) on 16 vCPUs (AMD EPYC), summing to 4.3 min.", "r²SCAN+U single point with band energies, 3 runs (20 atoms, spin-polarised): from 10 s (32 k-points, bands at 14 k-points) to 43 s (192 k-points, bands at 132 k-points) on 16 vCPUs (AMD EPYC), summing to 78 s.", "r²SCAN+U+SOC single point with band energies (20 atoms, 32 k-points, bands at 14 k-points): 32 s on 16 vCPUs (AMD EPYC).", "Together these used 4.9 vCPU-hours."]}}